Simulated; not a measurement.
{"property": "capture of carriers at a defect's level", "host": "crystalline InGaZnO₄, with Ga and Zn ordered in rows", "formula": "InGaZnO4", "space_group": "P2/m", "defect": "an interstitial F next to an interstitial H", "symbol": "F_i–H_i", "level": "(+2/+1)", "series": ["Capture at the levels of F_i–H_i in crystalline InGaZnO₄, with Ga and Zn ordered in rows", "Capture at the (+2/+1) level of F_i in crystalline InGaZnO₄, with Ga and Zn ordered in rows, alone and with a neighbouring defect", "Capture at the (+2/+1) level of H_i in crystalline InGaZnO₄, with Ga and Zn ordered in rows, alone and with a neighbouring defect"], "method": "Every value is calculated by DFT, and not measured, in our plane-wave PAW DFT code. Each is under its method's name: the screened hybrid HSE06; DD-r²SCAN, which is r²SCAN with a share of 1/ε∞ = 0.247 of unscreened exact exchange; the middle-range hybrid HISS; or plain r²SCAN, whose gap is too narrow. The cell has 168 sites, on r²SCAN's lattice, with one mean-value k-point and smooth cutoffs centred on 510 eV (HSE06 and HISS) and 570 eV (DD-r²SCAN and r²SCAN). Each charge's start came from a search of many sites, shapes and spins in r²SCAN and HSE06, on an earlier build. HSE06 relaxed those starts. To find two states that a downhill path joins, one charge's structure is then given the other charge and relaxed. Each method relaxed both states at those spins, and followed each along the line through the minima, with closed shells kept unpolarised. Lower electronic states were searched for at both minima's structures, and not at the other points. The points take a looser SCF tolerance than the default, which moved a test's energy by under 0.2 meV. Where the carrier leaves its orbital on the defect, the difference of the two curves is extended as a straight line. Levels have Kumagai and Oba's correction (Phys. Rev. B 89, 195205), and count from that method's own band edges. The ions beyond the cell are added, as a second vibration that a point charge displaces, to the relaxation energies, Huang–Rhys factors, light, barriers and cross-sections. Cross-sections follow Alkauskas, Yan and Van de Walle (Phys. Rev. B 90, 075202), on each method's anharmonic curves. All take HSE06's electron–phonon coupling with the bands within 26 meV of the edge, uncorrected for the cell's charge, and a point charge's Sommerfeld factor at HSE06's harmonic mean mass. That analysis is by our own code. There is no spin–orbit coupling, dispersion term, vibrational entropy or narrowing of the gap by vibrations.", "lab_check": {"result": "This kind missed most of the marks that were set before it was compared with measurements. Only its levels passed. The figures are HSE06's, mostly for Si, Ge and GaN, and no gate oxide or silicon nitride was checked.", "levels": "Passed in HSE06 and DD-r²SCAN, and missed in the other two. 55 of 57 were found, and missed by 0.13 eV on average (10% of the gap), and by up to 0.67. DD-r²SCAN's missed by 0.13, HISS's by 0.18 and r²SCAN's by 0.28. Differences within a host missed by 0.14 eV, which is 90% of their mean size, though those over 0.2 eV had the right sign in 93% of pairs. The only three in oxides (Ga₂O₃ and ZnO) were all about 0.4 eV too shallow (34 to 71% of their depth). HSE06's gaps of GaN and AlN are 8% too narrow, and the other hybrids' 5 to 16% too wide. Oxides' gaps may be further off.", "relaxation_energies": "Missed. 20 were too large by 0.17 eV on average (53% of the measured mean), as an offset and not a factor, and the other hybrids' were larger still. In GaN about 0.07 eV of that comes from how the measured ones are defined. Changes within a host were good to 28%, and those over 0.1 eV had the right sign in 96% of pairs. Ten phonon energies were 37% too low, largely as they leave out the ions beyond the cell.", "light": "Missed. All 16 energies were too low, by 0.45 eV on average (17%; DD-r²SCAN's missed by 12% and HISS's by 11%) and by up to 1.3 in ZnO, though changes over 0.2 eV within a host all had the right sign. Ten widths in GaN were within 11% on average, but their order was unreliable.", "cross_sections": "Missed badly. 30 of 44 got a value. The 16 that release under three times their relaxation energy were off by a median factor of 10, and by up to 10⁵. The other 14 were off by a median factor of about 6,000, and by up to 10¹⁰ or more, nearly all too low, as were all 7 at attractive centres.", "barriers": "Missed. The cross-sections' own had a value for only 11, which missed by 0.02 eV on average, or as much as their size. Of the 16 classical barriers on the curves, 8 were under 0.1 eV, and the rest were 0.12 to 2.3 eV. So a high barrier or a small cross-section here doesn't show that the real capture is slow."}, "known_error": "A random sample, of 69 levels of 25 defects, was repeated in HSE06 in a cell about twice as large, at one k-point. In gaps over 2 eV the levels moved by 0.3% of the gap on average, the relaxation energies by 1.5% of their mean and the barriers by 5% of theirs. In narrower gaps those were 1.3%, 7% and 27%, the last mostly in a few cases. Cross-sections typically moved under twofold, but at worst by over 10⁵ (in Ge). By the later, fuller set of those repeats, about one in nine distances between the minima, and one in seven Huang–Rhys factors, moved by 10% or more. Searching 26 crossings in all coordinates changed their barriers by about 20% of their mean, and lowered 5 by over 0.1 eV. In a small cell, VASP's HSE06 repeated 172 sums of the two relaxation energies to 0.3% of their mean in the wider gaps, and to 0.5% in the narrower. In one more it ended in another electronic state, and was 55% higher. A barrier that rests on an extended curve is rough. Searching 61 defects again, with three times the random moves, found a lower state at 7 of their 183 stable charges (4%).", "definitions": "Q is the mass-weighted distance along the straight line from the higher charge's minimum (x = 0) to the lower's (x = 1). A charge's relaxation energy is its energy at the other's structure above its own minimum. Its phonon energy is from the cell's curvature along Q about that minimum, and its Huang–Rhys factor counts the phonons in its relaxation. A barrier on the curves is the least classical energy at which the two states meet, with the carrier at its band's edge. Tunnelling or a crossing off the line can make a real activation energy far lower, and a repulsive centre's field adds to it. Marcus's is (released − λ)²/4λ, for the mean relaxation energy λ, where the two are within twofold. A capture is inverted if it releases more than the final charge's relaxation energy. Light's energies are vertical ones, between the level and that band's edge. They're given where they lie in the gap and both charges keep the carrier on the defect, and don't show that it glows. A width is at half height, for a Gaussian. It takes one vibration along the line for all those in the cell, and so is narrower than they would give wherever soft and stiff ones both take part. A cross-section is for direct capture by many phonons alone, into one final structure, and is the coefficient over √(3kT/m), with the density-of-states mass. It leaves out capture through excited or hydrogen-like states, other vibrations, Auger capture and light, so a real one can be far larger. The carrier is taken to be in its band, though many oxides trap holes by themselves. A host's atom between the sites, with an empty site beside it, has sometimes just swung aside by about 1 Å, with its bonds whole. A small v is a vacancy.", "notes_with_values_in_HSE06_unless_they_name_another_method": ["Some of these results are doubtful; see the notes after them."], "band_gap_eV": {"HSE06": 3.02, "DD-r²SCAN": 4.08, "HISS": 4.04, "r²SCAN": 1.79}, "level_above_valence_band_eV": {"HSE06": 0.05, "DD-r²SCAN": 0.69, "HISS": 0.55}, "distance_between_the_minima_u½Å": {"HSE06": 3.22, "DD-r²SCAN": 3.19, "HISS": 3.14}, "longest_move_of_an_atom_Å": {"HSE06": 0.22, "DD-r²SCAN": 0.2, "HISS": 0.19}, "part_of_each_relaxation_energy_from_ions_beyond_the_cell_eV": 0.26, "states": [{"charge": 2, "net_spin_μB": 2, "structure_in_HSE06": "One H lies between the sites, with 1 O at 0.97 Å. One F lies between the sites, with 2 Zn at 1.96 to 2.01 Å, 1 Ga at 1.98 Å, 1 H at 2.13 Å and 3 O at 2.29 to 2.41 Å. Those two atoms are 2.13 Å apart. Of the host's other atoms, these have drawn apart: O–Zn from 2.00 to 2.64 Å.", "relaxation_is_a_rough_one_from_an_extended_curve_in": "HSE06, DD-r²SCAN and HISS", "relaxation_energy_eV": {"HSE06": 1.04, "DD-r²SCAN": 1.19, "HISS": 1.3}, "phonon_energy_meV": {"HSE06": 27, "DD-r²SCAN": 29, "HISS": 31}, "Huang_Rhys_factor": {"HSE06": 33.0, "DD-r²SCAN": 35.0, "HISS": 37.0}}, {"charge": 1, "net_spin_μB": 1, "structure_in_HSE06": "One H lies between the sites, with 1 O at 0.96 Å. One F lies between the sites, with 2 Zn at 1.96 to 1.99 Å, 1 Ga at 2.02 Å, 1 H at 2.08 Å and 3 O at 2.28 to 2.38 Å. Those two atoms are 2.08 Å apart. Of the host's other atoms, these have drawn apart: O–Zn from 2.00 to 2.71 Å.", "relaxation_energy_eV": {"HSE06": 1.19, "DD-r²SCAN": 1.31, "HISS": 1.38}, "phonon_energy_meV": {"HSE06": 28, "DD-r²SCAN": 30, "HISS": 31}, "Huang_Rhys_factor": {"HSE06": 37.0, "DD-r²SCAN": 39.0, "HISS": 39.0}}], "electron_capture": {"reaction": "F_i–H_i(+2) + e⁻ → F_i–H_i(+1)", "centre": "attractive", "energy_released_eV": {"HSE06": 2.97, "DD-r²SCAN": 3.4, "HISS": 3.5}, "barrier_rests_on_an_extended_curve_in": "HSE06, DD-r²SCAN and HISS", "Marcus's_barrier_eV": {"HSE06": 0.77, "DD-r²SCAN": 0.92, "HISS": 0.87}, "emitted_light_eV": {"HSE06": 1.78, "DD-r²SCAN": 2.09, "HISS": 2.12}, "its_width_at_0_K_eV": {"HSE06": 0.49, "DD-r²SCAN": 0.51, "HISS": 0.53}, "doubts_on_the_cross_section": "An attractive centre often captures much faster through its hydrogen-like states.", "direct_multiphonon_cross_section_at_300_K_cm²": {"HSE06": 5e-23, "DD-r²SCAN": "under 1e-24", "HISS": "under 1e-24"}, "in_HSE06": {"coupling_eV_per_u½Å": 0.0083, "coupling_taken_at": "F_i–H_i(+2)", "Sommerfeld_factor_at_300_K": 14.0, "coefficient_at_300_K_cm³_per_s": 1.2e-15, "cross_section_cm²": {"150 K": 1e-24, "450 K": 1.3e-21}, "its_activation_energy_near_300_K_eV": 0.2}}, "hole_capture": {"reaction": "F_i–H_i(+1) + h⁺ → F_i–H_i(+2)", "centre": "repulsive", "energy_released_eV": {"HSE06": 0.05, "DD-r²SCAN": 0.69, "HISS": 0.55}, "barrier_rests_on_an_extended_curve_in": "HSE06 and DD-r²SCAN", "barrier_on_the_curves_eV": {"DD-r²SCAN": 0.06}, "Marcus's_barrier_eV": {"HSE06": 0.25, "DD-r²SCAN": 0.06, "HISS": 0.12}, "absorbed_light_that_frees_the_carrier_eV": {"HSE06": 1.24, "DD-r²SCAN": 1.99, "HISS": 1.92}, "direct_multiphonon_cross_section_at_300_K_cm²": {"HSE06": 1.5e-22, "DD-r²SCAN": 3.7e-19, "HISS": 3.6e-20}, "its_range_among_the_hybrids_in_decades": 3.4, "in_HSE06": {"coupling_eV_per_u½Å": 0.015, "coupling_taken_at": "F_i–H_i(+2)", "Sommerfeld_factor_at_300_K": 0.00055, "coefficient_at_300_K_cm³_per_s": 1.2e-15, "cross_section_cm²": {"150 K": "under 1e-24", "450 K": 6.3e-21}, "its_activation_energy_near_300_K_eV": 0.27}}, "agreement_between_methods": {"the_level_lies": {"in the gap's lower half": "HSE06, DD-r²SCAN and HISS"}, "the_lower_barrier_on_the_curves_is": {"the hole's": "HSE06, DD-r²SCAN and HISS"}, "the_electron's_capture_is": {"inverted": "HSE06, DD-r²SCAN and HISS"}, "the_hole's_capture_is": {"not inverted": "HSE06, DD-r²SCAN and HISS"}, "range_of_λ_among_the_hybrids_as_percent_of_its_mean": 18}, "atoms_in_HSE06": {"orbital_that_takes_the_carrier": "By Löwdin's projections at x = 0.5 and one k-point, which can make like atoms differ, it has 56% on O9 (mostly p), 17% on O4 (mostly p) and 7% on O10 (mostly p), and 19% on the half of the atoms that is furthest from the defect.", "bonds_and_near_distances_that_change_most_Å_from_+2_to_+1": ["Ga3–O9 2.684 → 2.325", "Zn1–O4 2.164 → 2.047", "O9–Zn3 2.048 → 1.946", "Ga3–O8 1.835 → 1.931", "Ga1–O4 2.002 → 1.913", "Ga4–O9 1.926 → 1.838"], "columns": "atom | place at x = 0, in Å from the defect's middle | move to x = 1, in Å | moments at x = 0 and 1, in μB | Bader charges likewise", "nearest_atoms": ["H1 | 0.10 -0.97 -0.41 | 0.02 0.00 0.02 | 0.00 0.00 | 0.57 0.57", "F1 | -0.10 0.97 0.41 | 0.08 -0.04 0.00 | 0.01 0.01 | -0.79 -0.79", "O1 | -0.36 -1.30 0.37 | -0.01 -0.02 0.00 | 0.00 0.00 | -1.28 -1.28", "Zn1 | -0.27 2.93 0.28 | -0.02 -0.03 -0.02 | 0.01 0.01 | 1.41 1.40", "Ga1 | -1.86 0.09 0.34 | 0.02 0.00 -0.03 | 0.00 0.00 | 2.05 2.05", "Zn2 | 1.77 0.25 0.32 | 0.05 0.01 -0.01 | 0.01 0.01 | 1.38 1.38", "O2 | 1.43 -0.04 -1.64 | 0.02 0.00 -0.01 | 0.01 0.00 | -1.31 -1.31", "Ga2 | -0.22 -3.14 0.25 | 0.00 -0.01 -0.01 | 0.00 0.00 | 2.00 1.99", "O3 | -0.18 -2.95 -1.69 | 0.00 -0.01 -0.01 | 0.00 0.00 | -1.33 -1.33", "O4 | -2.20 2.03 0.72 | 0.10 -0.06 -0.19 | 0.13 0.00 | -1.27 -1.34", "O5 | 1.93 2.18 0.87 | 0.02 0.01 0.01 | 0.33 0.34 | -1.14 -1.14", "In1 | -0.19 -0.98 -2.84 | 0.00 0.00 -0.01 | 0.00 0.00 | 1.97 1.97", "O6 | -1.82 0.03 -1.60 | 0.02 -0.04 -0.03 | 0.00 0.00 | -1.32 -1.32", "O7 | -1.79 -0.07 2.39 | -0.01 0.03 -0.01 | 0.00 0.00 | -1.33 -1.33", "Ga3 | -3.63 2.94 0.07 | 0.01 -0.02 0.17 | 0.00 0.00 | 1.96 1.98", "O8 | -3.51 2.86 -1.76 | -0.01 0.01 0.07 | 0.00 0.00 | -1.33 -1.33", "O9 | -3.53 2.82 2.75 | -0.04 0.05 -0.19 | 0.72 0.00 | -0.86 -1.34", "Ga4 | -5.20 1.86 2.76 | 0.07 0.06 0.02 | 0.01 0.00 | 2.00 1.99", "Zn3 | -3.45 4.87 2.85 | -0.01 -0.08 0.02 | 0.01 0.00 | 1.37 1.36", "O10 | -3.42 4.77 4.82 | 0.00 0.03 0.03 | 0.03 0.00 | -1.29 -1.30"]}, "curves_in_HSE06": {"columns": "x | Q in u½Å | the cell's energy in eV above its own minimum, of F_i–H_i(+2) | of F_i–H_i(+1). Brackets mark a point that the curve leaves out, as one charge's electrons are changing their state there or before it, and a dash one that wasn't obtained.", "points": ["-1.60 | -5.15 | 2.600 | –", "-1.18 | -3.82 | 1.405 | –", "-0.79 | -2.55 | 0.611 | –", "-0.41 | -1.32 | 0.159 | (1.515)", "0.00 | 0.00 | 0.000 | 0.933", "0.25 | 0.81 | 0.053 | 0.530", "0.50 | 1.61 | 0.197 | 0.238", "0.75 | 2.42 | (0.369) | 0.060", "1.00 | 3.22 | (0.439) | 0.000", "1.38 | 4.45 | (0.589) | 0.148", "1.76 | 5.68 | (1.037) | 0.618", "2.13 | 6.86 | – | 1.429", "2.48 | 8.01 | – | 2.646"]}, "host_crystal": {"primitive_cell_Å": ["6.6346 0.0248 0.0275", "-1.6479 2.8543 0.0000", "1.6985 0.9806 8.6074"], "supercell_matrix": [[-2, -3, 1], [0, 3, -1], [-1, -3, -1]], "nearest_image_Å": 13.2, "means_over_directions_in_r²SCAN": {"optical_permittivity": 4.05, "static_permittivity": 11.9, "mean_longitudinal_optical_phonon_meV": 70}, "masses_of_one_band_and_valley_in_HSE06": {"electron": {"density_of_states": 0.25, "harmonic_mean": 0.25}, "hole": {"density_of_states": 2.1, "harmonic_mean": 1.7}}}, "notes_on_the_results": {"notes_with_values_in_HSE06_unless_they_name_another_method": ["The search for starts, in HSE06 or r²SCAN, met a state well under its own lowest F_i–H_i(+2), at this charge or another, in which the host had rearranged further or another defect had formed. That state wasn't taken as a start.", "The search for starts, in HSE06 or r²SCAN, met a state well under its own lowest F_i–H_i(+1), at this charge or another, in which the host had rearranged further or another defect had formed. That state wasn't taken as a start.", "In r²SCAN a carrier spread over the cell on relaxing, so there are no values."]}, "run_times": ["HSE06 relaxation and search for lower electronic states in our DFT code, 3 runs (170 atoms): 29 to 57 s each on one H200.", "HSE06 in our DFT code: both charges' relaxations, the points of both curves, and the searches for lower electronic states (170 atoms): 255 s on one H200.", "HSE06 relaxation of the perfect supercell, and band edges in the primitive cell, in our DFT code (168 atoms): 20 s on one H200.", "HSE06 electron–phonon couplings with the band edges in our DFT code (170 atoms): 115 s on one H200.", "DD-r²SCAN in our DFT code: both charges' relaxations, the points of both curves, and the searches for lower electronic states (170 atoms): 380 s on one H200.", "DD-r²SCAN relaxation of the perfect supercell, and band edges in the primitive cell, in our DFT code (168 atoms): 20 s on one H200.", "HISS in our DFT code: both charges' relaxations, the points of both curves, and the searches for lower electronic states (170 atoms): 365 s on one H200.", "HISS relaxation of the perfect supercell, and band edges in the primitive cell, in our DFT code (168 atoms): 41 s on one H200.", "r²SCAN in our DFT code: both charges' relaxations, the points of both curves, and the searches for lower electronic states (170 atoms): 1,034 s on 32 vCPUs (AMD EPYC).", "r²SCAN relaxation of the perfect supercell, and band edges in the primitive cell, in our DFT code (168 atoms): 36 s on 32 vCPUs (AMD EPYC)."]}